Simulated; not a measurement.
{"formula": "Ca5PoSe4", "space_group": "I4/m", "property": "relaxed structure and formation energy", "method": {"name": "r²SCAN+rVV10", "program": "our DFT code", "known_error": "On compounds with a large volume per atom in our tests, it missed measured formation enthalpies by 0.06 eV per atom and volumes by 1.7% on average."}, "notes": ["A learned potential took the relaxation's first steps, and DFT finished it. No distortion of lower symmetry was looked for, except any that an order of spins or orbitals brings, so the crystal may be unstable against one.", "The values with spin–orbit coupling rest on a further run, with no atom moved. All the others leave it out. In our tests on six compounds, our DFT code and VASP differed by 0.01 eV per atom on average in the coupling's effect on the formation energy.", "The hull is built from a list of measured and predicted phases of these elements, in the same method. Most of those were relaxed by a learned potential and then loosely by DFT, which in a few left the potential's cell as it was.", "Without spin–orbit coupling, which lowers free atoms of Tl, Pb, Bi and Po, the cohesive energy is too high.", "The density takes Po's mass number as 209.", "A label such as Ca1 counts that element's sites, in the structure's order.", "Our list of phases has no other structure of this formula, so none was compared.", "Nearly all the compounds of Po from which the hull is built are copies of like elements' compounds, so a missing competing phase is likelier than usual.", "Polonium has no stable isotope, so this crystal is radioactive.", "Without spin–orbit coupling, the gap in r²SCAN+rVV10 of a compound of Pb, Bi or Po can be far wider than the real one, as it is in PbTe and Bi₂Te₃.", "With spin–orbit coupling a gap in r²SCAN+rVV10 is usually too narrow, so it needn't be nearer the real one than the gap without."], "values": {"formation_energy_eV_per_atom": -2.16, "energy_above_hull_meV_per_atom": 36, "cohesive_energy_eV_per_atom": 4.59, "band_gap_eV": 2.21, "gap_is_direct": false, "least_direct_gap_eV": 2.67, "density_g_per_cm3": 4.38, "volume_Å3_per_atom": 27.49, "magnetic_order": "none", "formation_energy_with_spin_orbit_eV_per_atom": -2.136, "band_gap_with_spin_orbit_eV": 1.83, "least_direct_gap_with_spin_orbit_eV": 2.23, "dimensions_of_bonding": 3, "is_polar": false, "nearest_neighbours_Å": {"Ca–Se": 2.9, "Ca–Po": 3.03}, "neighbours": {"Ca1": "2 Po at 3.03 Å and 4 Se at 3.04 Å", "Ca2": "5 Se at 2.90 to 3.03 Å and 1 Po at 3.15 Å", "Po": "6 Ca (2 at 3.03 and 4 at 3.15 Å) [octahedron]", "Se": "6 Ca at 2.90 to 3.04 Å"}, "lowest_mixture_of_other_formulas": [{"formula": "CaSe", "space_group": "Fm-3m", "share_of_atoms": 0.8, "formation_energy_eV_per_atom": -2.337, "structure_is_from": "the Materials Project"}, {"formula": "CaPo", "space_group": "Fm-3m", "share_of_atoms": 0.2, "formation_energy_eV_per_atom": -1.632, "structure_is_by_analogy": true}], "energy_above_that_mixture_meV_per_atom": 36}, "structure": {"cell": {"a": 9.529, "c": 6.056}, "sites": [["Ca", "2a", 0, 0, 0], ["Ca", "8h", 0.1866, 0.3935, 0], ["Po", "2b", 0, 0, 0.5], ["Se", "8h", 0.1034, 0.6986, 0]], "relaxed_in": "r²SCAN+rVV10", "before_relaxation": {"source": "a guess, made by putting other elements into another crystal's structure, with its cell estimated from like compounds, by learned potentials and a fit to DFT's volumes", "space_group": "I4/m", "cell": {"a": 9.574, "c": 6.076}, "sites": [["Ca", "2a", 0, 0, 0], ["Ca", "8h", 0.1866, 0.394, 0], ["Po", "2b", 0, 0, 0.5], ["Se", "8h", 0.1032, 0.6989, 0]]}}, "notes_on_the_results": {"notes": ["Through its 4 Se, Ca1 shares edges with 4 Ca, and corners with 12 Ca (Ca–Se–Ca 92 to 176°). Through its 5 Se, Ca2 shares edges with 8 Ca, and corners with 9 Ca (Ca–Se–Ca 92 to 176°). That count leaves out Po.", "The formation energy is relative to fcc Ca, simple cubic Po and trigonal Se.", "The relaxed crystal is itself among the listed phases, one built by analogy with a form of Ca₅TeSe₄.", "No moments survive from a start with parallel spins.", "The band gap is indirect, from Γ to the zone-boundary point k = (0.5, 0.5, 0). The least direct gap lies at a point near k = (0.5, 0.33, 0). Here k is in the reciprocal axes of the conventional cell."]}, "run_times": {"relaxation_and_ground_state": ["The learned potential PET-MAD, first guess at the structure, which DFT may not use (10 atoms): 11 s on 4 vCPUs (AMD EPYC).", "Our DFT code, r²SCAN+rVV10 single point, 3 runs (10 atoms): from 31 s (24 k-points) to 70 s (160 k-points) on 4 vCPUs (Intel Xeon), summing to 2.5 min.", "Our DFT code, r²SCAN+rVV10 relaxation (10 atoms, 32 k-points, 4 steps): 40 s on 4 vCPUs (AMD EPYC).", "Our DFT code, r²SCAN+rVV10 single point with band energies, 5 runs (10 atoms, 32 k-points): from 20 s (bands at 10 k-points) to 47 s (bands at 30 k-points) on 4 vCPUs (Intel Xeon), summing to 2.5 min.", "Our DFT code, r²SCAN+rVV10+SOC single point with band energies, 2 runs (10 atoms, 24 k-points): 51 s (bands at 10 k-points) and 3.8 min (with a search for the band edges over many further k-points) on 16 vCPUs (Intel Xeon).", "Together these used 98 vCPU-minutes."]}}